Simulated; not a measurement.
{"formula": "Y6As5F", "space_group": "C2/m", "property": "electric field gradients and quadrupole couplings", "method": {"name": "r²SCAN", "program": "dft", "known_error": "In our tests on 74 crystals, 83 quadrupole couplings of various elements lay typically 10% from the measured ones, and within 25% four times in five, though small ones can be far off."}, "notes": ["The gradients are for atoms at rest. Vzz is the tensor's principal value of largest size. A coupling is the size of eQVzz/h, for the isotope's tabulated quadrupole moment Q (Stone, IAEA, INDC(NDS)-0833, 2021). A site's number counts its element's sites in the structure's order."], "caution": "Some of these results are doubtful; see the notes after them.", "structure": {"cell": {"a": 7.039, "b": 12.164, "c": 7.034, "beta": 109.44}, "sites": [["Y", "4i", 0.2442, 0, 0.7555], ["Y", "8j", 0.2455, 0.17, 0.2469], ["As", "2a", 0, 0, 0], ["As", "4g", 0, 0.3348, 0], ["As", "4h", 0, 0.1669, 0.5], ["F", "2d", 0, 0.5, 0.5]], "relaxed_in": "r²SCAN", "starting_structure": "a guess, made by putting other elements into a known structure and scaling its cell"}, "values": {"sites": {"Y1": {"Vzz_1e21_V_per_m2": 8.74, "asymmetry": 0.04}, "Y2": {"Vzz_1e21_V_per_m2": 9.0, "asymmetry": 0.02}, "As1": {"Vzz_1e21_V_per_m2": 3.6, "asymmetry": 0.91, "Vzz_axis": "at 89° to its shortest bond (to Y)", "isotope": "75As", "quadrupole_coupling_size_MHz": 27.0, "highest_NQR_line_MHz": 15.3}, "As2": {"Vzz_1e21_V_per_m2": 2.31, "asymmetry": 0.29, "Vzz_axis": "at 74° to its shortest bond (to Y)", "isotope": "75As", "quadrupole_coupling_size_MHz": 17.3, "highest_NQR_line_MHz": 8.79}, "As3": {"Vzz_1e21_V_per_m2": -2.1, "asymmetry": 0.09, "Vzz_axis": "at 54° to its shortest bond (to Y)", "isotope": "75As", "quadrupole_coupling_size_MHz": 15.8, "highest_NQR_line_MHz": 7.9}, "F": {"Vzz_1e21_V_per_m2": -0.21, "asymmetry": 0.38}}}, "ground_state": {"method": "r²SCAN", "program": "dft", "energy_above_hull_meV_per_atom": 91, "magnetic_order": "none"}, "notes_on_the_results": {"notes": ["At As3, a coarser mesh of k-points changes the gradient by 5%.", "By Löwdin's projections, As1's p orbital along the axis of Vzz holds 1.35 electrons, and the two across it 1.36 each on average; As2's p orbital along the axis of Vzz holds 1.35 electrons, and the two across it 1.36 each on average; As3's p orbital along the axis of Vzz holds 1.36 electrons, and the two across it 1.36 each on average. These counts move charge from anions to cations, so they compare only between sites with like neighbours, and to about 0.03 electron. In our tests an imbalance of under 0.2 electron followed the gradient poorly.", "At Y1, Y2 and F, a coarser mesh of k-points may change the gradient by up to a quarter, or by 0.04 × 10²¹ V/m² where it is small.", "Where the asymmetry is near 1, Vzz's sign and axis say little."]}, "run_times": {"this_property": ["r²SCAN single point with electric field gradients, 2 runs (12 atoms): 19 s (288 k-points) and 44 s (9×9×9 k-mesh) on 16 vCPUs (Intel Xeon).", "r²SCAN single point (12 atoms, 288 k-points): 24 s on 16 vCPUs (Intel Xeon).", "Together these used 23 vCPU-minutes."]}}